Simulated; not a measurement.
{"material": "amorphous Ga₀.₈Ho₀.₂O₁.₅ on GaN", "family": "amorphous insulators on GaN and silicon carbide", "design": {"channel": "GaN", "host": "Ga", "guest": "Ho", "share": 0.2, "nitrogen": 0}, "what": "one cell of amorphous Ga₀.₈Ho₀.₂O₁.₅", "formula": "Ga37Ho9O69", "method": "Quenched from the melt with the learned potential PET-MAD, which also gave the vibrations, and relaxed with its cell in r²SCAN (our DFT code). The gap with vibrations is from one snapshot, so its difference from the gap at rest is noisy. A gap is at Γ. It passes over one filled level for every 20 anions, and up to as many empty ones that are spread over fewer than ten atoms. The optical permittivity is from r²SCAN in VASP.", "check_against_measurements": {"summary": "Barriers for holes were compared with 18 photoemission values from three groups, mostly of simple oxides on GaN. A change of insulator within one group's values was 0.63 eV off, against 1.03 eV for predicting no change, but among the metal oxides alone it was hardly better than predicting no change. Barriers for electrons failed the same check (1.6 eV off, no better than no change), and oxynitrides, the interface's own dipole and the other properties are unchecked.", "properties": {"barrier for holes": {"bar": "missed, with an error in a change of 0.63 eV, where 0.5 was allowed and predicting no change gives 1.03", "least_change_taken_as_resolved": "0.65 eV"}}, "failed": {"barrier for electrons": "an error in a change of 1.63 eV, against a bar of 0.50 and 1.60 for predicting no change"}}, "known_limit": "Against 12 measured cases on GaN and SiC, ten of this method's conduction edges were within about 0.8 eV, as often high as low. MgO's was about 3 eV too low, and that of an oxide of Al and Ti 1.5 eV too high. So a change in the barrier for electrons between insulators was no better than predicting none. Where our DFT code holds a lanthanide's 4f shell in the core, it uses pslibrary's PAW files with an added f projector. That projector was set by agreement with VASP, so a repeat in VASP isn't wholly independent.", "caveats": ["The learned potential treated Ho as Y. DFT has Ho with its 4f shell in the core, so the edges leave out any 4f levels.", "By our own rule, a cell is partly crystallised if its cations' strongest Bragg peak is over half a perfect crystal's. Glassy ones have 0.15 to 0.4 of it, and some lie between.", "The hybrid's gaps of these glasses can miss those of real films by about 2 eV either way. Silica's is 9.9 eV against a measured 8.9 (Afanas'ev and Stesmans, 2000), and MgO's barriers on GaN are 2.3 eV for holes and 0.1 for electrons, against a measured 1.2 and 2.8 (Supardan and colleagues, 2019)."], "quench_ps": 14.4, "partly_crystallised": false, "density_g_cm3": 5.609, "optical_permittivity_zz": 3.332, "gap_ev": {"r2scan": 3.108, "hse06": 4.237, "dielectric_dependent_pbe0": 5.472, "dielectric_dependent_pbe0_with_vibrations": 5.275}, "cations": {"Ga": {"anions_around": 4.378, "median_bond_angstrom": 1.878}, "Ho": {"anions_around": 6.333, "median_bond_angstrom": 2.293}}, "largest_force_left_ev_angstrom": 0.02, "structure_from_learned_potential": {"lattice_angstrom": [[11.563, 0.0, 0.0], [0.0, 11.563, 0.0], [0.0, 0.0, 11.563]], "sites_fractional": [["O", 0.6793, 0.1801, 0.8221], ["Ga", 0.7729, 0.6414, 0.5204], ["Ga", 0.5207, 0.7168, 0.4396], ["O", 0.3124, 0.8964, 0.6075], ["O", 0.759, 0.4467, 0.105], ["O", 0.4919, 0.5899, 0.7699], ["O", 0.2377, 0.1401, 0.1836], ["Ga", 0.8377, 0.8001, 0.1281], ["O", 0.1375, 0.9075, 0.0098], ["O", 0.1183, 0.9132, 0.4749], ["O", 0.4971, 0.9483, 0.1885], ["O", 0.0366, 0.5836, 0.3493], ["O", 0.1777, 0.4604, 0.8817], ["O", 0.1068, 0.1672, 0.3803], ["O", 0.3699, 0.8022, 0.0851], ["Ga", 0.2133, 0.7838, 0.0747], ["Ho", 0.9943, 0.8778, 0.8817], ["O", 0.9904, 0.6635, 0.9095], ["O", 0.1331, 0.2291, 0.9939], ["Ho", 0.6076, 0.1821, 0.6357], ["Ga", 0.0498, 0.1526, 0.7523], ["Ga", 0.2432, 0.8071, 0.7112], ["Ga", 0.6015, 0.3126, 0.8775], ["Ho", 0.8129, 0.5684, 0.9661], ["Ga", 0.8207, 0.9782, 0.6877], ["O", 0.7828, 0.8971, 0.8247], ["Ga", 0.0512, 0.5685, 0.5193], ["Ga", 0.1535, 0.3917, 0.6567], ["Ga", 0.438, 0.5605, 0.2031], ["O", 0.2623, 0.8134, 0.306], ["O", 0.2772, 0.6531, 0.7411], ["O", 0.4444, 0.6049, 0.5122], ["O", 0.9441, 0.1974, 0.1664], ["O", 0.7959, 0.5484, 0.3873], ["O", 0.0829, 0.7938, 0.7207], ["Ga", 0.177, 0.6743, 0.3288], ["O", 0.3776, 0.0447, 0.9766], ["O", 0.9071, 0.0374, 0.3735], ["O", 0.4522, 0.8575, 0.4111], ["Ga", 0.3107, 0.4529, 0.9778], ["O", 0.315, 0.4279, 0.646], ["Ga", 0.8367, 0.1567, 0.2908], ["O", 0.7055, 0.0529, 0.3065], ["O", 0.066, 0.122, 0.5981], ["Ga", 0.595, 0.0793, 0.2012], ["O", 0.0833, 0.4057, 0.5067], ["O", 0.5531, 0.3072, 0.0246], ["O", 0.4213, 0.5567, 0.0411], ["Ga", 0.6319, 0.362, 0.1488], ["Ga", 0.2445, 0.4099, 0.2643], ["Ga", 0.127, 0.6101, 0.8164], ["Ga", 0.2914, 0.8935, 0.4469], ["O", 0.8788, 0.2854, 0.3847], ["O", 0.7034, 0.0232, 0.5938], ["O", 0.5053, 0.6861, 0.2715], ["Ga", 0.6854, 0.7865, 0.8856], ["O", 0.2051, 0.6563, 0.9657], ["Ga", 0.8944, 0.6323, 0.2939], ["Ga", 0.0659, 0.3499, 0.9206], ["O", 0.9037, 0.9046, 0.573], ["O", 0.778, 0.2838, 0.6385], ["Ho", 0.4038, 0.6993, 0.9066], ["Ho", 0.7819, 0.0678, 0.9541], ["O", 0.293, 0.5572, 0.2864], ["O", 0.6704, 0.7555, 0.4857], ["Ga", 0.2468, 0.9827, 0.9178], ["Ga", 0.6359, 0.5233, 0.7452], ["O", 0.1541, 0.0336, 0.8004], ["O", 0.9832, 0.4463, 0.0234], ["O", 0.3156, 0.0571, 0.4432], ["O", 0.2, 0.2544, 0.7201], ["O", 0.075, 0.5296, 0.6848], ["Ga", 0.4189, 0.8242, 0.2487], ["O", 0.3066, 0.8529, 0.8483], ["Ga", 0.4838, 0.302, 0.3477], ["O", 0.9276, 0.6741, 0.5472], ["Ga", 0.3765, 0.3111, 0.7398], ["O", 0.9882, 0.3032, 0.7843], ["O", 0.9189, 0.0576, 0.7948], ["Ho", 0.764, 0.92, 0.4282], ["O", 0.1254, 0.6928, 0.1693], ["O", 0.6186, 0.0489, 0.0427], ["O", 0.0983, 0.3541, 0.2485], ["Ho", 0.3776, 0.2139, 0.061], ["O", 0.7282, 0.4218, 0.8493], ["Ga", 0.8212, 0.2916, 0.7923], ["O", 0.7296, 0.7337, 0.0314], ["O", 0.887, 0.9209, 0.0389], ["Ga", 0.051, 0.6031, 0.055], ["O", 0.7309, 0.2404, 0.1872], ["Ga", 0.0341, 0.3089, 0.3908], ["O", 0.9083, 0.6417, 0.1315], ["O", 0.3716, 0.3267, 0.8985], ["O", 0.5284, 0.4308, 0.2523], ["O", 0.3232, 0.3067, 0.3639], ["O", 0.2941, 0.3776, 0.1174], ["Ga", 0.0334, 0.8036, 0.5626], ["Ga", 0.2617, 0.1551, 0.3376], ["Ga", 0.1015, 0.2162, 0.1484], ["Ga", 0.0319, 0.0466, 0.4649], ["O", 0.8508, 0.246, 0.9529], ["Ga", 0.8589, 0.3184, 0.0936], ["O", 0.8367, 0.7877, 0.2875], ["O", 0.707, 0.5245, 0.6037], ["Ho", 0.7475, 0.3813, 0.4821], ["O", 0.5865, 0.2836, 0.4635], ["O", 0.421, 0.1694, 0.6791], ["O", 0.4866, 0.1937, 0.2282], ["Ho", 0.2627, 0.0842, 0.6294], ["Ga", 0.492, 0.9406, 0.0264], ["O", 0.7162, 0.6473, 0.8182], ["O", 0.5421, 0.3611, 0.7364], ["Ga", 0.3859, 0.5704, 0.6494], ["O", 0.1578, 0.6906, 0.4986], ["O", 0.5388, 0.8367, 0.9142]]}, "structure_after_r2scan": {"lattice_angstrom": [[11.541, 0.059, 0.056], [0.059, 11.628, -0.052], [0.056, -0.052, 11.402]], "sites_fractional": [["O", 0.682, 0.1804, 0.8212], ["Ga", 0.7722, 0.6431, 0.5227], ["Ga", 0.5229, 0.7174, 0.4389], ["O", 0.3103, 0.8977, 0.606], ["O", 0.7582, 0.4492, 0.106], ["O", 0.4921, 0.5861, 0.7744], ["O", 0.2383, 0.141, 0.1783], ["Ga", 0.839, 0.803, 0.131], ["O", 0.1358, 0.908, 0.0101], ["O", 0.1165, 0.9099, 0.4704], ["O", 0.5003, 0.9426, 0.1861], ["O", 0.0355, 0.5818, 0.3494], ["O", 0.1792, 0.4624, 0.8826], ["O", 0.1044, 0.1654, 0.3769], ["O", 0.3682, 0.8006, 0.0836], ["Ga", 0.2111, 0.785, 0.0763], ["Ho", 0.9941, 0.88, 0.883], ["O", 0.988, 0.6664, 0.91], ["O", 0.1276, 0.2285, 0.988], ["Ho", 0.6094, 0.1828, 0.6343], ["Ga", 0.0528, 0.153, 0.7553], ["Ga", 0.2444, 0.8076, 0.7109], ["Ga", 0.6012, 0.3128, 0.8768], ["Ho", 0.8129, 0.571, 0.9685], ["Ga", 0.8223, 0.9804, 0.6899], ["O", 0.7844, 0.9008, 0.8281], ["Ga", 0.0496, 0.567, 0.5202], ["Ga", 0.1561, 0.3915, 0.6549], ["Ga", 0.4348, 0.5575, 0.2044], ["O", 0.2624, 0.8098, 0.3035], ["O", 0.2795, 0.6541, 0.7392], ["O", 0.4511, 0.6039, 0.5123], ["O", 0.9429, 0.1961, 0.1651], ["O", 0.7941, 0.549, 0.3875], ["O", 0.0839, 0.7938, 0.7228], ["Ga", 0.1753, 0.673, 0.3291], ["O", 0.3782, 0.0451, 0.9767], ["O", 0.9049, 0.0399, 0.3773], ["O", 0.4513, 0.856, 0.4096], ["Ga", 0.3123, 0.4499, 0.9773], ["O", 0.3171, 0.4276, 0.6443], ["Ga", 0.8348, 0.1569, 0.2922], ["O", 0.7055, 0.051, 0.306], ["O", 0.0698, 0.119, 0.5992], ["Ga", 0.5921, 0.0741, 0.2031], ["O", 0.0848, 0.4044, 0.5054], ["O", 0.5528, 0.3081, 0.0264], ["O", 0.4179, 0.5561, 0.0406], ["Ga", 0.6323, 0.3642, 0.1502], ["Ga", 0.2409, 0.4081, 0.2657], ["Ga", 0.1279, 0.6138, 0.8155], ["Ga", 0.2891, 0.8934, 0.4442], ["O", 0.8763, 0.2869, 0.3862], ["O", 0.7057, 0.0251, 0.595], ["O", 0.5056, 0.6822, 0.2695], ["Ga", 0.6883, 0.7885, 0.8856], ["O", 0.2042, 0.6612, 0.963], ["Ga", 0.8932, 0.6329, 0.2961], ["Ga", 0.0663, 0.3537, 0.9187], ["O", 0.9043, 0.904, 0.5735], ["O", 0.7773, 0.2873, 0.636], ["Ho", 0.4024, 0.6994, 0.9073], ["Ho", 0.7844, 0.0717, 0.9568], ["O", 0.29, 0.5545, 0.2879], ["O", 0.6708, 0.7583, 0.4873], ["Ga", 0.2476, 0.9821, 0.9195], ["Ga", 0.6382, 0.5248, 0.7483], ["O", 0.1582, 0.0346, 0.8002], ["O", 0.9819, 0.4501, 0.0226], ["O", 0.3124, 0.0553, 0.4403], ["O", 0.2029, 0.2548, 0.718], ["O", 0.0768, 0.5294, 0.6853], ["Ga", 0.42, 0.8203, 0.2454], ["O", 0.3099, 0.8537, 0.8478], ["Ga", 0.481, 0.2998, 0.3493], ["O", 0.9267, 0.6736, 0.5506], ["Ga", 0.3777, 0.3087, 0.7364], ["O", 0.989, 0.3042, 0.7817], ["O", 0.9221, 0.0576, 0.7982], ["Ho", 0.7646, 0.9215, 0.4307], ["O", 0.1234, 0.693, 0.17], ["O", 0.6184, 0.0508, 0.0408], ["O", 0.0955, 0.3526, 0.2469], ["Ho", 0.382, 0.2131, 0.0604], ["O", 0.7268, 0.4237, 0.8517], ["Ga", 0.8216, 0.2936, 0.7912], ["O", 0.7316, 0.7373, 0.0329], ["O", 0.8868, 0.9239, 0.0421], ["Ga", 0.0497, 0.605, 0.0543], ["O", 0.731, 0.2441, 0.1902], ["Ga", 0.0315, 0.307, 0.3909], ["O", 0.9063, 0.6434, 0.1326], ["O", 0.3722, 0.322, 0.8977], ["O", 0.5248, 0.4285, 0.2553], ["O", 0.32, 0.3049, 0.3653], ["O", 0.2944, 0.3746, 0.1176], ["Ga", 0.0334, 0.8023, 0.5625], ["Ga", 0.2605, 0.1545, 0.3349], ["Ga", 0.1004, 0.215, 0.145], ["Ga", 0.0329, 0.0452, 0.4643], ["O", 0.8494, 0.2482, 0.9527], ["Ga", 0.8588, 0.3205, 0.0954], ["O", 0.839, 0.79, 0.2927], ["O", 0.7068, 0.5257, 0.6041], ["Ho", 0.7427, 0.3836, 0.4808], ["O", 0.5862, 0.2826, 0.4635], ["O", 0.4233, 0.1672, 0.6742], ["O", 0.4832, 0.189, 0.2303], ["Ho", 0.2652, 0.0835, 0.6291], ["Ga", 0.4942, 0.9417, 0.022], ["O", 0.7191, 0.6487, 0.8185], ["O", 0.5423, 0.358, 0.7342], ["Ga", 0.3892, 0.5678, 0.6497], ["O", 0.1562, 0.6887, 0.4992], ["O", 0.539, 0.8334, 0.9123]]}, "run_times": ["r²SCAN and HSE06 on the channel's crystal in our DFT code (4 atoms): 11 s on 16 vCPUs (Intel Xeon).", "melt, quench and vibrations of the glass with PET-MAD, 6 runs (115 atoms): 1,730 to 2,681 s each on 4 vCPUs (AMD EPYC).", "r²SCAN relaxation of the glass in our DFT code, 6 runs (115 atoms): 119 to 554 s each on 16 vCPUs (AMD EPYC, Intel Xeon).", "levels of the glass in our DFT code, once with HSE06 and twice with dielectric-dependent PBE0, 6 runs (115 atoms): 559 to 758 s each on 16 vCPUs (Intel Xeon).", "melt and quench of the insulator on the channel with PET-MAD, 10 runs (302 atoms): 1,164 to 4,135 s each on 16 vCPUs (AMD EPYC).", "r²SCAN relaxation of the stack in our DFT code, 10 runs (392 atoms): 385 to 865 s each on 16 vCPUs (AMD EPYC, Intel Xeon)."]}